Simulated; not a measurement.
{"formula": "Pd2OF2", "space_group": "I4_1/amd", "property": "lattice thermal conductivity", "of": {"temperature_K": 300}, "method": {"name": "the phonons' Boltzmann equation by relaxation times, with three-phonon and isotope scattering, and wave-like tunnelling between branches, on forces from r²SCAN", "program": "The DFT code and phono3py 4.13, with our own scripts for the force constants", "known_error": "In our tests near 300 K, some in PBEsol, crystals that were too anharmonic for this method or had imaginary modes came out at 0.3 to 4 times the measured value."}, "notes": ["The crystal is taken as perfectly ordered, and any mixing of its elements on one kind of site, as in a solid solution, would usually lower the conductivity, and greatly if their masses differ widely.", "Wavevectors q are in the reciprocal axes of the conventional cell.", "The remaining notes are on the crystal's structure and ground state.", "In our tests on compounds of Rh, Ir, Pd, Pt or Au with oxygen or a halogen, the gap in r²SCAN was typically 30 to 50% narrower than HSE06's, which may itself be too wide."], "caution": "Some of these results are doubtful; see the notes after them.", "structure": {"origin_choice": 2, "cell": {"a": 6.005, "c": 10.413}, "sites": [["Pd", "8c", 0, 0, 0], ["O", "4a", 0, 0.75, 0.125], ["F", "8e", 0, 0.25, 0.1309]], "relaxed_in": "r²SCAN", "starting_structure": "a calculated one from the Open Quantum Materials Database"}, "values": {"conductivity_W_per_m_K": null}, "ground_state": {"method": "r²SCAN", "program": "dft", "energy_above_hull_meV_per_atom": 109, "magnetic_order": "none"}, "notes_on_the_results": {"notes": ["The conductivity isn't settled, since the fitted force constants give imaginary phonons, among them one of 10i cm⁻¹ at the zone-boundary point q = (0, 0, 1) (in the Brillouin zone of I4_1/amd), moving the atoms mostly perpendicular to c, with 99% of its kinetic energy on F, which may be the fit's error or a real instability.", "With the imaginary modes simply left out, phono3py gives 4.9 W/(m K) at 300 K, as a mean over directions, with principal values from 2.9 to 5.8. That is by relaxation times and tunnelling, and without four-phonon scattering. It may be far off, and counts as no value. In our test in DFT, five real crystals with modes of up to 110i cm⁻¹ came out at 0.3 to 1.9 times their measured conductivities.", "Its harmonic spectrum, by frozen waves, leaves it unsettled whether any mode is imaginary. The lowest came out at 10i cm⁻¹ at the zone-boundary point q = (0, 0, 1).", "The remaining notes are on the crystal's structure and ground state.", "The crystal's relaxation began in space group Fddd with 10 atoms in the primitive cell, and ended within 0.03 Å of the higher symmetry of space group I4_1/amd."]}, "run_times": {"this_property": ["Drawing of randomly displaced supercells: 1 s on 4 vCPUs (AMD EPYC).", "r²SCAN single point, 60 runs: from 8 s (30 atoms, 18 k-points) to 24 s (50 atoms, 16 k-points) on 16 vCPUs, summing to 12 min.", "r²SCAN single point, 26 runs: from 16 s (30 atoms, 9 k-points) to 29 s (40 atoms, 9 k-points) on 4 vCPUs (AMD EPYC), summing to 9.7 min.", "r²SCAN DFPT permittivity and Born charges with their ground state (10 atoms, 5×5×5 k-mesh, further k-points of its own for the field's response): 20 s on 16 vCPUs (AMD EPYC).", "phono3py, harmonic phonons, after a fit of force constants to given forces (10 atoms, 810 q-points): 15 s on 16 vCPUs (AMD EPYC).", "phono3py, phonon Boltzmann transport by relaxation times with three-phonon scattering, after a fit of force constants to given forces (10 atoms, 810 q-points): 71 s on 16 vCPUs (AMD EPYC).", "Together these used 4.5 vCPU-hours."]}}